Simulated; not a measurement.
{"formula": "Ba6RhZn2", "space_group": "P2_1/c", "property": "relaxed structure and formation energy", "method": {"name": "r²SCAN", "program": "dft", "known_error": "On alloys and other crystals with few anions or none in our tests, it missed measured formation enthalpies by 0.05 eV per atom and volumes by 1.5% on average. Its competing phases and elements may have used any of our builds. Put on one zero, their energies agreed within 0.13 meV per atom in nine of ten, but about one magnetic run in fifty ended in another state."}, "notes": ["A learned potential took the relaxation's first steps, and DFT finished it. No distortion of lower symmetry was looked for, except any that an order of spins or orbitals brings, so the crystal may be unstable against one.", "The hull is built from a list of measured and predicted phases of these elements, in the same method. Most of those were relaxed by a learned potential and then loosely by DFT, which in a few left the potential's cell as it was.", "In our tests the cohesive energies of 22 transition metals missed by 0.4 eV per atom on average, and a compound carries its elements' errors in proportion.", "The states at the Fermi level are averaged over about 0.1 eV.", "A label such as Ba1 counts that element's sites, in the structure's order.", "The formation energy is relative to bcc Ba, fcc Rh and hcp Zn.", "Our list of phases has no other structure of this formula, so none was compared.", "r²SCAN can give a metal moments that are too large, or that the real one lacks, and can choose the wrong order."], "caution": "Some of these results are doubtful; see the notes after them.", "values": {"formation_energy_eV_per_atom": -0.16, "energy_above_hull_meV_per_atom": 52, "cohesive_energy_eV_per_atom": 2.45, "band_gap_eV": 0.0, "states_at_fermi_level_per_eV_per_atom": 0.8, "unenhanced_sommerfeld_coefficient_mJ_per_K2_per_mol_of_atoms": 1.89, "density_g_per_cm3": 4.34, "volume_Å3_per_atom": 45.01, "magnetic_order": "ferromagnetic", "kind_of_order_is_decided_in_this_method": false, "net_moment_μB_per_formula_unit": 0.33, "dimensions_of_bonding": 3, "is_polar": false, "nearest_neighbours_Å": {"Ba–Rh": 2.99, "Ba–Zn": 3.43}, "neighbours": {"Ba1": "1 Rh at 3.02 Å and 2 Zn at 3.43 and 3.52 Å", "Ba2": "1 Rh at 3.07 Å and 3 Zn (1 at 3.55, 1 at 3.64 and 1 at 4.10 Å)", "Ba3": "1 Rh at 2.99 Å and 3 Zn (1 at 3.48, 1 at 3.60 and 1 at 4.12 Å)", "Rh": "6 Ba (2 at 2.99, 2 at 3.02 and 2 at 3.07 Å) [octahedron]", "Zn": "8 Ba (6 at 3.43 to 3.64 and 2 at 4.10 to 4.12 Å)"}, "lowest_mixture_of_other_formulas": [{"formula": "Ba2Zn", "space_group": "I4/mmm", "share_of_atoms": 0.444, "formation_energy_eV_per_atom": -0.149, "structure_is_from": "the Materials Project"}, {"formula": "Ba2RhZn", "space_group": "P6_3/mmc", "share_of_atoms": 0.296, "formation_energy_eV_per_atom": -0.351, "structure_is_from": "OQMD"}, {"formula": "Ba6Rh", "space_group": "Pnma", "share_of_atoms": 0.259, "formation_energy_eV_per_atom": -0.163, "structure_is_from": "Alexandria"}], "energy_above_that_mixture_meV_per_atom": 52}, "structure": {"cell": {"a": 7.901, "b": 8.757, "c": 14.047, "beta": 123.53}, "sites": [["Ba", "4e", 0.1159, 0.0318, 0.2431], ["Ba", "4e", 0.2288, 0.6949, 0.063], ["Ba", "4e", 0.3764, 0.1699, 0.0625], ["Rh", "2a", 0, 0, 0], ["Zn", "4e", 0.2929, 0.1081, 0.7483]], "relaxed_in": "r²SCAN", "before_relaxation": {"source": "a calculated one from the Alexandria database", "space_group": "P2_1/c", "cell": {"a": 7.903, "b": 8.895, "c": 13.959, "beta": 123.11}, "sites": [["Ba", "4e", 0.1096, 0.0332, 0.2446], ["Ba", "4e", 0.225, 0.6949, 0.0648], ["Ba", "4e", 0.3822, 0.1693, 0.062], ["Rh", "2a", 0, 0, 0], ["Zn", "4e", 0.303, 0.1148, 0.7522]]}}, "notes_on_the_results": {"notes": ["A rougher run with slight opposed spins ended close enough in energy to parallel spins that those may not be the lowest, so the kind of order isn't decided."]}, "run_times": {"relaxation_and_ground_state": ["The learned potential PET-MAD, first guess at the structure, which DFT may not use (18 atoms): 13 s on 4 vCPUs (Intel Xeon).", "r²SCAN single point (18 atoms, 12 k-points, spin-polarised): 2.2 min on 4 vCPUs (Intel Xeon).", "r²SCAN single point, 10 runs (18 atoms, 54 k-points, light settings): from 9 s to 3.6 min (spin-polarised) on 16 vCPUs, summing to 12 min.", "r²SCAN relaxation, 5 runs (18 atoms): from 23 s (60 k-points, 6 steps) to 8.2 min (120 k-points, spin-polarised, 2 steps) on 16 vCPUs, summing to 12 min.", "r²SCAN single point with band energies (18 atoms, 120 k-points, bands at 100 k-points, spin-polarised): 94 s on 16 vCPUs (AMD EPYC).", "Together these used 7.1 vCPU-hours."]}}